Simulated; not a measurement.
{"fragment": "ScCp2Cl", "formula": "ScC10H10Cl", "abbreviations": {"Cp": "cyclopentadienyl, C5H5"}, "face": "Al₃Sc(111)", "about": "Part of a network of reactions for the thermal atomic layer deposition of Al3Sc on itself. The slab was cut from the crystal at rev-vdW-DF2's lattice (a = 4.094 Å), and is 7.3 Å thick, with its lowest 50% of atoms held and Al and Sc outermost. In rev-vdW-DF2 it had the lowest surface energy of 9 endings of 5 low-index faces that aren't polar, each in its smallest cell, at chemical potentials midway between those of the film's equilibria with its two neighbouring solids. In rev-vdW-DF2's tests of this slab with Cl, CO and an adatom, a finer k-mesh than the energies' moved an energy of adsorption by up to 0.03 eV (2.3%), a wider cell (where the site was the same) by 0.04 eV (2.8%), and more held layers by 0.11 eV (7.6%), where the percentages are of those energies' mean size.", "method": "Plane-wave PAW DFT. rev-vdW-DF2 made the structures and vibrations, from starts that learned potentials proposed, and r²SCAN+rVV10, optB88-vdW and RPBE are single points on those structures. optB88-vdW is close kin to rev-vdW-DF2, so their agreement shows little, and RPBE has no dispersion, so it binds large fragments too weakly. A star marks what is adsorbed. Each fragment is alone in its cell on a clean face, where a film that grows is crowded and rough. Energies are electronic, with no zero-point energy unless they say so. The slab is Al84Sc28, with its lowest 56 atoms held, in a cell of 2.03 nm² by 27.5 Å, with a dipole correction. Its k-mesh is 2×2 shifted for structures and 2×2 shifted for energies, which are extrapolated from a Gaussian smearing of 0.2 eV. Each energy had a search for lower electronic states. rev-vdW-DF2's also tested for a magnet, and the other methods have spin only where it found one. Free molecules and solids were relaxed in rev-vdW-DF2 too, in cells and meshes of their own, and each method has one cutoff for them and the slab. Atoms count as bonded within 1.22 times the sum of their covalent radii plus 0.1 Å, and hollows of different stacking aren't told apart. Wavenumbers are with the slab held still, so by the reduced mass the stretch of a bond to one of its atoms is too low, by up to about half where that atom is much the lighter.", "search": "The learned potential PET-MAD relaxed 112 starts, which were made by bringing the free molecule down onto the face, so a form that lies behind a barrier isn't among them. It then tried 96 changes to the lowest. Another learned potential relaxed 144 more starts. DFT relaxed 4 of the proposed structures. Its metal stayed off the slab. ", "known_errors": ["Against 9 binding energies of H, O and small molecules on Ru, Rh and Ir, derived from measurements, the mean absolute error was 0.33 eV (29% of the mean size) in rev-vdW-DF2, 0.49 (43%) in r²SCAN+rVV10, 0.33 (29%) in optB88-vdW and 0.29 (25%) in RPBE. In rev-vdW-DF2, all of them were too strong. RPBE's error is mostly that of NH₃ and two alkanes, which it binds too weakly or not at all. In rev-vdW-DF2, 7 differences between them of over 0.2 eV (0.61 on average) were 25% off, and 100% had the right sign. So rev-vdW-DF2 missed our pass mark (0.2 eV and 25%, with differences under 50% off and 85% right in sign). Trends between faces are barely tested. No measured case had a halogen, a precursor or a large ligand, or was on Mo or a compound.", "In all 26 whole reactions that were checked against tabulated enthalpies (of metal halides, carbonyls and RuO₄), all four methods put the way from the gaseous precursor to the film too far uphill, by a mean 1.6 to 1.9 eV a molecule (47% to 57% of the mean size). Their spread doesn't show this error, and how it's shared among the steps is unknown.", "A random 75 early fragments were searched again, about three times as hard and from another seed. In rev-vdW-DF2 that found a state over 0.1 eV lower (3% of a mean formation energy) in 6 of them, by at most 0.8 eV. The larger ones among them had had about 50 to 65 starts on PET-MAD, where later ones have 112."], "adsorption_energy_eV": {"reaction": "ScCp2Cl(g) → ScCp2Cl*", "rev-vdW-DF2": -1.4, "r²SCAN+rVV10": -1.41, "optB88-vdW": -1.51, "RPBE": -0.16, "range": "1.35 eV, 121% of their mean size (0.11 eV without RPBE)", "signs": "agree"}, "formation_energy_eV": {"reaction": "Sc(solid) + 10 CH4(g) + HCl(g) → ScCp2Cl* + 15.5 H2(g)", "rev-vdW-DF2": 6.25, "r²SCAN+rVV10": 7.42, "optB88-vdW": 5.96, "RPBE": 8.98, "range": "3.02 eV, 42% of their mean size (1.46 eV without RPBE)", "signs": "agree"}, "desorption": {"about": "Whole, by detailed balance with an ideal gas, assuming that every collision sticks with no barrier, on 15 sites a nm². It may react sooner. The adsorbate's atoms vibrate harmonically on a rigid slab, with imaginary modes and those under 50 cm⁻¹ raised to that, which understates the entropy of what is loosely bound.", "°C": [200, 300, 400], "rev-vdW-DF2_zero_point_change_on_adsorbing_eV": 0.01, "free_energy_of_adsorption_at_10_Pa_eV": {"rev-vdW-DF2": [-0.03, 0.25, 0.52], "r²SCAN+rVV10": [-0.04, 0.23, 0.5], "optB88-vdW": [-0.14, 0.13, 0.4]}, "log10_rate_constant_per_s": {"rev-vdW-DF2": [3.5, 5.9, 7.5], "r²SCAN+rVV10": [3.3, 5.8, 7.4], "optB88-vdW": [2.2, 4.9, 6.7], "range": [1.3, 1.0, 0.8]}, "unbound_at_this_structure_or_too_weakly_bound_for_a_rate_in": ["RPBE"]}, "in_rev-vdW-DF2": {"bonded": "Cl to 1 Sc", "bonds_to_the_slab_Å": {"Cl22–Sc(s)": [2.52]}, "own_bonds_Å": {"Sc1–C2": 2.5, "Sc1–C4": 2.49, "C2–C4": 1.42, "Sc1–C6": 2.47, "C4–C6": 1.42, "Sc1–C8": 2.48, "C6–C8": 1.42, "Sc1–C10": 2.48, "C2–C10": 1.42, "C8–C10": 1.42, "Sc1–C12": 2.49, "Sc1–C14": 2.46, "C12–C14": 1.42, "Sc1–C16": 2.47, "C14–C16": 1.42, "Sc1–C18": 2.49, "C16–C18": 1.42, "Sc1–C20": 2.5, "C12–C20": 1.41, "C18–C20": 1.42, "Sc1–Cl22": 2.54}, "bader_charge_e": -0.22, "bader_charges_e": {"Sc1": 1.67, "C2": -0.14, "C4": -0.18, "C6": -0.16, "C8": -0.13, "C10": -0.15, "C12": -0.13, "C14": -0.15, "C16": -0.14, "C18": -0.17, "C20": -0.16, "Cl22": -0.74}, "work_function_eV": {"clean": 4.43, "with_it": 4.11}, "d_band_centre_of_the_bonded_atoms_when_clean_eV": 1.96, "largest_move_of_a_slab_atom_Å": 0.26, "wavenumbers_cm-1": "18 28 36 52 55 64 80 107 127 162 197 217 229 236 246 300 334 376 596 598 601 604 765 767 772 780 781 796 830 832 833 833 869 873 880 886 1002 1005 1008 1010 1044 1047 1052 1057 1126 1128 1244 1246 1357 1358 1361 1363 1424 1426 1428 1430 3063 3094 3109 3118 3128 3131 3133 3141 3149 3153", "poses_and_their_eV_above_it_on_the_structures_mesh": [["Cl to 1 Sc", 0.0], ["Sc to 2 Al; C to 1 Sc; H to 1 Sc; Cl to 1 Al and 1 Sc", 0.09]], "structure_Å": "Sc1 0.00 0.00 3.50; C2 2.47 0.34 3.50; H3 2.91 1.06 2.81; C4 2.25 -1.04 3.24; H5 2.50 -1.57 2.33; C6 1.65 -1.61 4.39; H7 1.36 -2.66 4.51; C8 1.52 -0.60 5.37; H9 1.12 -0.72 6.37; C10 2.01 0.61 4.81; H11 2.03 1.58 5.30; C12 -2.11 0.85 4.51; H13 -2.24 1.92 4.62; C14 -1.50 -0.02 5.45; H15 -1.11 0.27 6.43; C16 -1.52 -1.33 4.91; H17 -1.14 -2.23 5.40; C18 -2.13 -1.27 3.64; H19 -2.31 -2.11 2.97; C20 -2.50 0.08 3.39; H21 -3.00 0.45 2.50; Cl22 0.04 2.37 2.56; Sc(s) 0.14 2.06 0.07"}, "run_times": ["a search for a fragment's poses with the learned potential PET-MAD (134 atoms): 1,449 s on 16 vCPUs (Intel Xeon).", "relaxations with a learned potential, and not DFT (134 atoms): 18 s on one shared H100.", "rev-vdW-DF2 relaxation of a slab, 6 runs (112 to 134 atoms): 53 to 651 s each on 16 vCPUs (AMD EPYC, Intel Xeon).", "rev-vdW-DF2 single point on a slab, with a search for lower electronic states, 3 runs (112 to 134 atoms): 47 to 405 s each on 16 vCPUs (AMD EPYC).", "r²SCAN+rVV10 single point on a slab, with a search for lower electronic states, 2 runs (112 to 134 atoms): 153 to 157 s each on 16 vCPUs (AMD EPYC).", "optB88-vdW single point on a slab, with a search for lower electronic states, 2 runs (112 to 134 atoms): 37 to 118 s each on 16 vCPUs (AMD EPYC, Intel Xeon).", "RPBE single point on a slab, with a search for lower electronic states, 2 runs (112 to 134 atoms): 37 to 96 s each on 16 vCPUs (AMD EPYC, Intel Xeon).", "rev-vdW-DF2 force constants of an adsorbate by finite differences in the DFT code, 4 runs (134 atoms): 850 to 2,235 s each on 16 vCPUs (AMD EPYC, Intel Xeon)."]}